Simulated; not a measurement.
{"formula": "CuFeO2", "space_group": "P6_3/mmc", "property": "surface energy and band edges", "of": {"face": "(1 1 -2 0)", "termination": "half a plane of CuFeO2, with CuFeO2 at 1.52 Å beneath it as cut"}, "method": {"name": "r²SCAN+U (U = 2.5 eV on Fe) on a slab", "program": "dft"}, "notes": ["The cut leaves half of one plane on each side, and a face that ends in a whole plane can have very different values.", "The cut breaks 13.3 Fe–O (2.03 to 2.04 Å) bonds per nm², for the two new faces together.", "With a U, the d or f electrons at a face may have several states, and no other was sought.", "The slab is bare and stoichiometric. A learned potential (PET-OMat) chose its cut and starting positions, from which r²SCAN+U relaxed it, with its middle held.", "The remaining notes are on the crystal's structure and ground state.", "r²SCAN binds monovalent Cu in oxides too weakly against divalent Cu and the metal, by about 0.1 eV for each Cu atom in our test against measurement. So it makes Cu₂O unstable against CuO and Cu, though the real one is stable.", "In our tests on oxides, the gap in r²SCAN with a U missed measured ones by 0.5 eV on average, and was about as often too wide as too narrow.", "r²SCAN+U can choose the wrong magnetic order, or give one to a crystal that really has none."], "caution": "Some of these results are doubtful; see the notes after them.", "values": {"surface_energy_J_per_m2": null, "ionisation_energy_eV": null, "electron_affinity_eV": null}, "structure": {"cell": {"a": 3.04, "c": 11.422}, "sites": [["Cu", "2c", "1/3", "2/3", 0.25], ["Fe", "2a", 0, 0, 0], ["O", "4f", "1/3", "2/3", 0.0901]], "relaxed_in": "r²SCAN+U (U = 2.5 eV on Fe)", "starting_structure": "a measured one from the Crystallography Open Database", "slab": {"atoms": 192, "thickness_A": 18.2, "surface_cell": {"a": 10.56, "b": 11.42, "gamma": 90.0}}}, "ground_state": {"method": "r²SCAN+U", "program": "dft", "energy_above_hull_meV_per_atom": 12, "magnetic_order": "antiferromagnetic"}, "notes_on_the_results": {"notes": ["The slab, or the cell that it's set against, may not have kept the crystal's state of spins and orbitals, since the slab has under a quarter of that cell's gap. So its figures are unreliable, and none is given as a value.", "The remaining notes are on the crystal's structure and ground state.", "In its magnetic order, a distortion strains the crystal by up to 0.2%, which is averaged out in the structure that is given."], "on_the_method": {"known_error": "None applies, since it gives no value."}}, "run_times": {"this_property": ["The learned potential PET-OMat, first guess at the structure, which DFT may not use (32 atoms): 9 s on 4 vCPUs (AMD EPYC).", "The learned potential PET-OMat, screening and relaxations of candidate slabs, 6 runs: from 9 s (at most 96 atoms) to 4.5 min (at most 170 atoms, 5 faces) on 16 vCPUs, summing to 11 min.", "r²SCAN+U relaxation in a fixed cell, 7 runs (spin-polarised, cell with vacuum): from 53 s (32 atoms, 12 k-points, 5 steps) to 36 min (128 atoms, 12 k-points, 6 steps) on 16 vCPUs, summing to 65 min.", "r²SCAN+U relaxation in a fixed cell, 3 runs (spin-polarised, cell with vacuum): from 20 min (192 atoms, 12 k-points, 6 steps) to 27 min (192 atoms, 16 k-points, 5 steps) on 32 vCPUs (Intel Xeon), summing to 68 min.", "r²SCAN+U single point, 12 runs (spin-polarised): from 31 s (32 atoms, 12 k-points, cell with vacuum) to 54 min (128 atoms, 30 k-points, cell with vacuum) on 16 vCPUs (Intel Xeon), summing to 2.0 h.", "r²SCAN+U single point, 2 runs (192 atoms, spin-polarised, cell with vacuum): 32 min (30 k-points) and 43 min (25 k-points) on 32 vCPUs (Intel Xeon).", "r²SCAN+U single point with band energies, 2 runs (spin-polarised, cell with vacuum): 4.0 min (64 atoms, 30 k-points, bands at 23 k-points) and 13 min (192 atoms, 9 k-points, bands at 12 k-points) on 16 vCPUs.", "r²SCAN+U single point with band energies (32 atoms, 24 k-points, bands at 1 k-point, spin-polarised): 62 s on 4 vCPUs (Intel Xeon).", "HSE06 single point with band energies (32 atoms, 24 k-points, bands at 4 k-points, spin-polarised): 96 s on 32 vCPUs (AMD EPYC).", "HSE06 single point, 2 runs (spin-polarised, cell with vacuum): 4.1 min (32 atoms, 12 k-points) and 27 min (128 atoms, 4 k-points) on 16 vCPUs (Intel Xeon).", "Together these used 143 vCPU-hours.", "These runs were for 4 cuts of its faces together."]}}